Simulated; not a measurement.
{"formula": "AgGaP2Se6", "space_group": "Pbca", "property": "spin–orbit splittings at the band edges", "method": {"name": "r²SCAN with spin–orbit coupling", "program": "dft", "known_error": "In our tests on 11 semiconductors with no atom heavier than tellurium, r²SCAN's split-off energies were typically 5% under the measured ones (in Carrier and Wei, arXiv:cond-mat/0403409), while its gaps are usually too narrow, and its spin splittings have had only one test against measurement (Sakano et al., arXiv:1205.3005)."}, "notes": ["The bands, and so the gap, were made self-consistent with spin–orbit coupling, with no atom moved.", "The crystal has an inversion, which with time reversal keeps every level twofold, so no band's spins are split.", "The remaining notes are on the crystal's structure and ground state.", "r²SCAN+rVV10 puts Cu's and Ag's filled d levels too high, so such a compound's gap is typically 0.6 to 1.1 eV too narrow, and can close."], "structure": {"cell": {"a": 7.482, "b": 12.144, "c": 22.594}, "sites": [["Ag", "8c", 0.1395, 0.0907, 0.0129], ["Ga", "8c", 0.23, 0.633, 0.8416], ["P", "8c", 0.0414, 0.6014, 0.3436], ["P", "8c", 0.2384, 0.133, 0.4123], ["Se", "8c", 0.0308, 0.2333, 0.6917], ["Se", "8c", 0.0386, 0.2352, 0.366], ["Se", "8c", 0.1272, 0.535, 0.9309], ["Se", "8c", 0.1579, 0.7009, 0.4937], ["Se", "8c", 0.1788, 0.0127, 0.1192], ["Se", "8c", 0.1851, 0.5086, 0.2729]], "relaxed_in": "r²SCAN+rVV10", "starting_structure": "a measured one from the Crystallography Open Database"}, "values": {"r²SCAN_gap_without_the_coupling_eV": 1.91, "r²SCAN_gap_with_the_coupling_eV": 1.9, "valence_top_at": "Γ", "conduction_bottom_at": "Γ", "valence_spin_splitting_meV": 0, "valence_spin_splitting_coefficient_α_eV_Å": 0, "conduction_spin_splitting_meV": 0, "conduction_spin_splitting_coefficient_α_eV_Å": 0}, "measured": ["Measured: band gap 2.6 eV (α, orthorhombic)."], "ground_state": {"method": "r²SCAN+rVV10", "program": "dft", "energy_above_hull_meV_per_atom": 0, "magnetic_order": "none"}, "notes_on_the_results": {"notes": ["Without the coupling, neither edge is a threefold level that lies clear of the other bands, so no split-off energy is given."]}, "run_times": {"this_property": ["r²SCAN single point, 2 runs (80 atoms): 13 s (6 k-points) and 72 s (24 k-points) on 16 vCPUs.", "r²SCAN single point with band energies, 3 runs (80 atoms, 6 k-points): from 32 s (bands at 6 k-points) to 1.9 min (bands at 42 k-points) on 16 vCPUs (AMD EPYC), summing to 3.3 min.", "r²SCAN+SOC single point with band energies (80 atoms, 6 k-points, with a search for the band edges over many further k-points): 3.8 min on 16 vCPUs (AMD EPYC).", "Together these used 2.3 vCPU-hours."]}}